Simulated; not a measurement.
{"formula": "Sc5ZrRu6", "space_group": "Immm", "property": "electric field gradients and quadrupole couplings", "method": {"name": "r²SCAN", "program": "dft", "known_error": "In our tests on 74 crystals, 83 quadrupole couplings of various elements lay typically 10% from the measured ones, and within 25% four times in five, though small ones can be far off."}, "caution": "Some of these results are doubtful; see the notes after them.", "values": {"sites": null}, "structure": {"cell": {"a": 4.53, "b": 6.411, "c": 13.582}, "sites": [["Sc", "2a", 0, 0, 0], ["Sc", "4i", 0, 0, 0.3309], ["Sc", "4j", 0.5, 0, 0.1661], ["Zr", "2d", 0.5, 0, 0.5], ["Ru", "4h", 0, 0.2472, 0.5], ["Ru", "8l", 0, 0.2516, 0.1656]], "relaxed_in": "r²SCAN", "starting_structure": "a calculated one from the Alexandria database"}, "ground_state": {"method": "r²SCAN", "program": "dft", "energy_above_hull_meV_per_atom": 0, "magnetic_order": "none"}, "notes_on_the_results": {"notes": ["The gradients are for atoms at rest. Vzz is the tensor's principal value of largest size, in 10²¹ V/m², and η its asymmetry. C_Q is the size of eQVzz/h, for ⁴⁵Sc, which has spin 7/2 and Q = −220 mb (Stone, IAEA, INDC(NDS)-0833, 2021). A site's number counts its element's sites in the structure's order. None is given as a value, since a gradient at Sc didn't settle.", "At Sc1, Vzz = +0.26 along a and η = 0.93, so ⁴⁵Sc has C_Q = 1.36 MHz and its highest NQR line at 0.265 MHz. A coarser mesh of k-points changes it by 22%.", "The gradient at Sc2 didn't settle, since its Vzz of about −0.14 changes by 0.08 on a coarser mesh of k-points.", "The gradient at Sc3 didn't settle, since its Vzz of about −0.04 changes by 0.08 on a coarser mesh of k-points.", "Vzz at other sites: Zr +0.28, Ru1 +1.13 (with η = 0.85, so of unsure sign), Ru2 +1.34. Vzz at Zr is unsure, since it changes much with the k-points.", "At another element's site that isn't called unsure, a coarser mesh of k-points may change the gradient by up to a quarter, or by 0.04 × 10²¹ V/m² where it is small."]}, "run_times": {"this_property": ["r²SCAN single point with electric field gradients, 2 runs (12 atoms): 10 s (480 k-points) and 17 s (960 k-points) on 16 vCPUs (AMD EPYC)."]}}